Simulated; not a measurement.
{"formula": "TiNb2Se2S4", "space_group": "R3m", "property": "magnetic moments under pressure", "method": {"name": "r²SCAN+rVV10, from cells of slightly less and more volume with the shape and atoms relaxed, at 0 K", "program": "dft", "known_error": "In our tests of r²SCAN on three strongly magnetic metals, the net moment's fall with pressure was within 12% of the measured one in two of them, but three times too small in YFe₂, and in 29 crystals whose d ln m/d ln V was 1 or more, another meta-GGA found no magnetic order in half, and typically differed by a factor of two in the rest."}, "notes": ["Its molecules, chains or layers are only weakly bound to one another, so the modulus, and any slope per GPa, is rough.", "The remaining notes are on the crystal's structure and ground state.", "r²SCAN+rVV10 can give a metal moments that are too large, or that the real one lacks, and can choose the wrong order."], "caution": "The crystal's structure or ground state is in some doubt; see the notes after the results.", "structure": {"cell": {"a": 3.385, "c": 56.113}, "sites": [["Ti", "3a", 0, 0, 0], ["Nb", "3a", 0, 0, 0.2208], ["Nb", "3a", 0, 0, 0.7783], ["Se", "3a", 0, 0, 0.3044], ["Se", "3a", 0, 0, 0.3623], ["S", "3a", 0, 0, 0.0841], ["S", "3a", 0, 0, 0.1392], ["S", "3a", 0, 0, 0.86], ["S", "3a", 0, 0, 0.9151]], "relaxed_in": "r²SCAN+rVV10", "starting_structure": "a calculated one from the Alexandria database"}, "values": {"log_moment_slope_with_log_volume": 0.46, "hydrostatic_bulk_modulus_GPa": 35.8}, "ground_state": {"method": "r²SCAN+rVV10", "program": "dft", "energy_above_hull_meV_per_atom": 78, "magnetic_order": "ferromagnetic", "kind_of_order_is_decided_in_this_method": false}, "notes_on_the_results": {"notes": ["With 2% less and more volume (steps of 0.02 in ln V), and the shape and atoms relaxed, in the same magnetic order, the pressure changes by +0.81 and −0.63 GPa, which is a bulk modulus of 35.8 GPa. Each 1% of volume changes a by 0.12% and c by 0.75%.", "The integral of the spin density's size, which is 0.19 μB per atom, changes by −0.88% when squeezed and by +0.97% when stretched, so d ln m/d ln V is 0.46. The net moment changes by −0.012 and +0.014 μB per formula unit.", "The remaining notes are on the crystal's structure and ground state.", "The crystal's relaxation began in space group P3m1 with 9 atoms in the primitive cell, and didn't keep that symmetry.", "The magnetic order is undecided, since the lowest states are too close to rank with confidence."]}, "run_times": {"this_property": ["r²SCAN+rVV10 relaxation in a fixed cell, 7 runs (36 atoms, 160 k-points, spin-polarised): from 2.5 min (3 steps) to 6.0 min (4 steps) on 16 vCPUs, summing to 29 min."]}}